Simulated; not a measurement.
{"formula": "BaPt2Ge", "space_group": "Pmmn", "property": "optical response and colour of a metal", "method": {"name": "r²SCAN", "program": "dft", "known_error": "In our tests on 21 metals, its reflectance near 633 nm missed the measured one by 4 percentage points in the median, but by 19 to 28 in copper, TiN and AuAl₂, and in an earlier test by 38 in VN."}, "notes": ["The spectrum is that of independent particles, without local fields or spin–orbit coupling. The free electrons' damping isn't calculated, but taken as 0.1 eV. The transitions between bands are smeared by 0.1 eV, and their lifetimes, which would smooth peaks and dips, are left out.", "The lowest plasmon is taken as the first energy at which ε₁ rises through zero with an ε₂ under 2, or under 5 if that zero is sharp. The strongest peak of energy loss can lie far higher. Over 8 eV ε₁ often grazes zero, so the plasmon can be many eV wide, and another zero could have counted. Its energy hasn't been tested against measurement."], "values": {"unscreened_plasma_energy_of_free_electrons_eV": 3.86, "least_unscreened_plasma_energy_over_polarisations_eV": 1.45, "polarisation_of_plasmon_and_onset": "along b", "lowest_plasmon_eV": 11.29, "interband_onset_eV": null, "reflectance_percent": {"450 nm": 39, "550 nm": 53, "633 nm": 57, "650 nm": 57}, "permittivity_at_633_nm": {"ε1": -3.0, "ε2": 15}, "dip_in_reflectance": {"wavelength_nm": 410, "reflectance_percent": 34}, "interband_ε2": {"0.5 eV": 17, "0.75 eV": 17, "1 eV": 27, "1.25 eV": 21, "1.5 eV": 19, "2 eV": 14, "3 eV": 7.8, "5 eV": 6.2}, "plasmonic_quality_−ε1/ε2_at_633_nm": 0.21, "colour_CIELAB": {"L*": 78, "a*": -2, "b*": 14, "C*": 14}, "sunlight_absorbed_by_an_opaque_piece_percent": 48, "daylight_through_a_10_nm_film_percent": 33, "width_of_hyperbolic_range_eV": 0.1, "absorption_of_a_small_sphere_in_water_um2_per_um3": {"400 to 700 nm": 21, "700 to 1350 nm": 4.2}, "mean_interband_ε2_from_800_to_2500_nm": 20}, "structure": {"origin_choice": 2, "cell": {"a": 4.393, "b": 7.028, "c": 6.158}, "sites": [["Ba", "2a", 0.25, 0.25, 0.1264], ["Pt", "4e", 0.25, 0.0563, 0.6176], ["Ge", "2b", 0.25, 0.75, 0.391]], "relaxed_in": "r²SCAN", "starting_structure": "a calculated one from the Alexandria database"}, "ground_state": {"method": "r²SCAN", "program": "dft", "energy_above_hull_meV_per_atom": 70, "magnetic_order": "none"}, "notes_on_the_results": {"notes": ["A reflectance is a flat surface's at normal incidence, and the colour is that of its mirror reflection in daylight. They and ε are means over polarisations. The film is free-standing, and the sunlight is AM1.5G. The sphere is far smaller than the wavelength, and a value for a range is a mean over photon energy. The dip is the lowest clear local minimum from 390 to 750 nm, and its place is only rough.", "The crystal is so anisotropic that the film is calculated from the whole tensor of ε, and not from its mean. The film's value is the daylight that passes through flat grains which are much wider than the wavelength, averaged over all their orientations, for unpolarised light that falls face on. A single crystal 10 nm thick would pass 30 to 35%, depending on its orientation. A film whose grains are far smaller than its thickness would pass 33%, by Bruggeman's effective medium. We haven't tested either model of the grains against a measured film, and grains of a size between them can give a value outside both.", "The free electrons' plasma energy is 3.86 eV (4.3 along a, 4.9 along b and 1.5 along c). The plasmon is given for light polarised along b, where the crystal conducts best. That polarisation's ε₁ first rises through zero at 2.97 eV, but with an ε₂ of 6.2 that is too damped to count as a plasmon. The lowest zero that is sharp, or has little loss, is the plasmon at 11.29 eV.", "Up to 8 eV, the mean ε₂ of the transitions between bands has local peaks of 27 at 1.0 eV and 11 at 3.4 eV. For light polarised along b, the ε₂ of the transitions between bands is already over 1 at 0.3 eV, the lowest energy that is looked at, so no onset is given. A clear window, in which it stays under 1 just above the plasmon, is looked for only where the plasmon lies under 5 eV.", "At 633 nm, by axis, ε is −13 + 16i along a, −7.4 + 17i along b and 12 + 11i along c. Depending on the polarisation, it reflects 70% along a, 61% along b and 39% along c, a contrast of 31 points.", "Between 0.5 and 5 eV, a small sphere of it in water absorbs with its most prominent peak at 2.69 eV, where its cross-section for each volume is 32 μm² per μm³ and ε is −2.2 + 6.5i for the polarisation that absorbs most. By 5 eV that cross-section has risen further, to 76. The sphere's plasmon needs ε₁ near −3.5 and a small ε₂.", "From 0.54 eV to 0.64 eV the crystal is hyperbolic: ε₁ is negative for one polarisation and positive for another, and in both larger in size than ε₂. The loss matters least at 0.57 eV, where ε is −37 + 24i along a, −41 + 48i along b and 4.6 + 2.9i along c. Its lower end is set by the positive ε₁, and just beyond it ε is 3.2 + 3.4i along c. Its upper end is set by the negative ε₁, and just beyond it ε is −18 + 19i along a.", "The remaining notes are on the crystal's structure and ground state.", "Another structure of this formula, one from OQMD in space group Pnma, lies 60 meV per atom below the crystal."]}, "run_times": {"this_property": ["r²SCAN single point with independent-particle optics (8 atoms, 320 k-points, 160-point k-mesh for the optics, 145 bands, k·p interpolation between the k-points): 2.7 min on 4 vCPUs (Intel Xeon)."]}}